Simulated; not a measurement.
{"formula": "C21H16ClNO", "space_group": "P-1", "property": "orbital make-up of the electronic states", "method": {"name": "r²SCAN+rVV10, with Löwdin's projections of the states", "program": "our DFT code", "known_error": "In our tests on 61 crystals, our DFT code and VASP agreed within 0.05 eV on a centre and 1 point on a share nine times in ten, but another choice of orbitals often changes a share by 10 to 60% of itself, and typically moves a centre by 0.1 eV, or by 0.3 for an early metal's d and 0.7 for a metal's p."}, "notes": ["Our DFT code projects the states on free atoms' orbitals, made orthogonal by Löwdin's method, and our own script averages over energy, so counts and shares are approximate.", "A shell's centre is the mean energy of the middle 80% of its filled states, over all its element's atoms, and its marks are the means around their 10% and 90% points. Its count includes its share of the bonds, so a formally empty shell has one too.", "Energies are from the valence-band top, and states are counted down to −12 eV. A shell may have gaps between its marks, so its centre is a mean and needn't be a level. Weight in a distant band can pull a mark far out, and the centre too.", "The shares of the highest filled and the lowest empty state are means over any states that are degenerate with them. Those within 0.3 eV can differ, since a flatter band nearby can outweigh that state.", "The rest of the states lies in shells that aren't named, such as most elements' outer s, or in no orbital, as between the atoms.", "The remaining notes are on the crystal's structure and ground state.", "In a crystal of molecules, the gap in r²SCAN+rVV10 was typically 35 to 45% narrower than by G₀W₀ in our tests."], "caution": "Some of these results are doubtful; see the notes after them.", "values": {"filled_shells": {"C 2p": {"electrons_per_atom": 2.8, "centre_eV": -4.9, "lower_mark_eV": -9.7, "upper_mark_eV": -1.1}, "H 1s": {"electrons_per_atom": 0.7, "centre_eV": -6.0, "lower_mark_eV": -10.0, "upper_mark_eV": -3.3}, "O 2p": {"electrons_per_atom": 4.6, "centre_eV": -3.22, "lower_mark_eV": -6.8, "upper_mark_eV": -0.5}, "N 2p": {"electrons_per_atom": 3.7, "centre_eV": -6.24, "lower_mark_eV": -10.7, "upper_mark_eV": -0.7}, "Cl 3p": {"electrons_per_atom": 5.1, "centre_eV": -3.56, "lower_mark_eV": -6.8, "upper_mark_eV": -1.7}}, "shares_within_0.3_eV_of_the_valence_band_top_percent": {"C 2p": 62, "N 2p": 21, "O 2p": 11, "Cl 3p": 4, "the rest": 2}, "shares_within_0.3_eV_of_the_conduction_band_bottom_percent": {"C 2p": 76, "O 2p": 13, "N 2p": 6, "H 1s": 1, "the rest": 4}, "shares_of_the_highest_filled_state_percent": {"C 2p": 65, "N 2p": 20, "O 2p": 10, "Cl 3p": 3, "the rest": 2}, "shares_of_the_lowest_empty_state_percent": {"C 2p": 78, "O 2p": 11, "N 2p": 5, "H 1s": 1, "the rest": 5}}, "structure": {"cell": {"a": 8.257, "b": 9.712, "c": 10.934, "alpha": 86.14, "beta": 75.44, "gamma": 69.49}, "sites": [["C", "2i", 0.0258, 0.1462, 0.3911], ["C", "2i", 0.0375, 0.0036, 0.2154], ["C", "2i", 0.0418, 0.9416, 0.6619], ["C", "2i", 0.1724, 0.1794, 0.3205], ["C", "2i", 0.182, 0.0395, 0.143], ["C", "2i", 0.1742, 0.4343, 0.6419], ["C", "2i", 0.1846, 0.3189, 0.7252], ["C", "2i", 0.2486, 0.1283, 0.1962], ["C", "2i", 0.2494, 0.6153, 0.0281], ["C", "2i", 0.2547, 0.9912, 0.0091], ["C", "2i", 0.2753, 0.0932, 0.9174], ["C", "2i", 0.276, 0.4892, 0.0995], ["C", "2i", 0.3091, 0.4193, 0.5325], ["C", "2i", 0.3045, 0.729, 0.0536], ["C", "2i", 0.3267, 0.1857, 0.6976], ["C", "2i", 0.3342, 0.0598, 0.7846], ["C", "2i", 0.3587, 0.4746, 0.198], ["C", "2i", 0.3879, 0.712, 0.1528], ["C", "2i", 0.4145, 0.5866, 0.2244], ["C", "2i", 0.452, 0.2871, 0.5044], ["C", "2i", 0.4591, 0.1697, 0.5854], ["H", "2i", 0.0147, 0.0647, 0.8263], ["H", "2i", 0.0347, 0.8125, 0.5123], ["H", "2i", 0.0618, 0.5363, 0.6631], ["H", "2i", 0.0798, 0.3314, 0.8109], ["H", "2i", 0.1571, 0.9668, 0.6086], ["H", "2i", 0.2287, 0.2436, 0.3633], ["H", "2i", 0.2312, 0.4038, 0.0772], ["H", "2i", 0.2345, 0.206, 0.9489], ["H", "2i", 0.302, 0.5108, 0.4691], ["H", "2i", 0.3143, 0.8345, 0.8798], ["H", "2i", 0.3636, 0.1533, 0.1414], ["H", "2i", 0.3825, 0.3749, 0.252], ["H", "2i", 0.4355, 0.7972, 0.1712], ["H", "2i", 0.4842, 0.5751, 0.2983], ["H", "2i", 0.4327, 0.9349, 0.4363], ["H", "2i", 0.4434, 0.726, 0.5815], ["O", "2i", 0.3868, 0.9324, 0.739], ["N", "2i", 0.2846, 0.8511, 0.9758], ["Cl", "2i", 0.1477, 0.6312, 0.9046]], "relaxed_in": "r²SCAN+rVV10", "starting_structure": "a measured one from the Crystallography Open Database"}, "ground_state": {"method": "r²SCAN+rVV10", "program": "our DFT code", "energy_above_hull_meV_per_atom": 223, "magnetic_order": "none"}, "notes_on_the_results": {"notes": ["What a shell has below the lowest energy that is counted, as in the 2s bands of N, O and F, is left out, so its count can be short. That limit may run through a band here, so the marks and centres of H 1s and N 2p may depend on it.", "The remaining notes are on the crystal's structure and ground state.", "Its volume ends 8% smaller than in the measured structure from which it began. The calculation leaves out thermal and zero-point expansion."]}, "run_times": {"this_property": ["Our DFT code, r²SCAN+rVV10 single point with density of states (80 atoms, 36 k-points, 288-point k-mesh for the density of states): 7.1 min on 16 vCPUs (Intel Xeon)."]}}